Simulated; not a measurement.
{"formula": "YRhBN", "space_group": "P4/nmm", "property": "electric field gradients and quadrupole couplings", "method": {"name": "r²SCAN", "program": "dft", "known_error": "In our tests on 74 crystals, 83 quadrupole couplings of various elements lay typically 10% from the measured ones, and within 25% four times in five, though small ones can be far off."}, "notes": ["The gradients are for atoms at rest. Vzz is the tensor's principal value of largest size. A coupling is the size of eQVzz/h, for the isotope's tabulated quadrupole moment Q (Stone, IAEA, INDC(NDS)-0833, 2021)."], "caution": "Some of these results are doubtful; see the notes after them.", "structure": {"origin_choice": 2, "cell": {"a": 3.699, "c": 7.411}, "sites": [["Y", "2c", 0.25, 0.25, 0.3361], ["Rh", "2a", 0.75, 0.25, 0], ["B", "2c", 0.25, 0.25, 0.8451], ["N", "2c", 0.25, 0.25, 0.6445]], "relaxed_in": "r²SCAN", "starting_structure": "a calculated one from the Open Quantum Materials Database"}, "values": {"sites": {"Y": {"Vzz_1e21_V_per_m2": -11.9, "asymmetry": 0.0}, "Rh": {"Vzz_1e21_V_per_m2": 17.7, "asymmetry": 0.0}, "B": {"Vzz_1e21_V_per_m2": -1.15, "asymmetry": 0.0, "Vzz_axis": "along c (towards a neighbouring N)", "isotope": "11B", "quadrupole_coupling_size_MHz": 1.13, "highest_NQR_line_MHz": 0.566}, "N": {"Vzz_1e21_V_per_m2": -1.24, "asymmetry": 0.0, "isotope": "14N", "quadrupole_coupling_size_MHz": 0.612, "highest_NQR_line_MHz": 0.459}}}, "ground_state": {"method": "r²SCAN", "program": "dft", "energy_above_hull_meV_per_atom": 0, "magnetic_order": "none"}, "notes_on_the_results": {"notes": ["By Löwdin's projections, B's p orbital along the axis of Vzz holds 0.84 electrons, and the two across it 0.83 each on average. These counts move charge from anions to cations, so they compare only between sites with like neighbours, and to about 0.03 electron. In our tests an imbalance of under 0.2 electron followed the gradient poorly.", "At Y, Rh and N, a coarser mesh of k-points may change the gradient by up to a quarter, or by 0.04 × 10²¹ V/m² where it is small."]}, "run_times": {"this_property": ["r²SCAN single point with electric field gradients (8 atoms, 3,872 k-points): 11 s on 16 vCPUs (AMD EPYC).", "r²SCAN single point with electric field gradients (8 atoms, 1,728 k-points): 17 s on 4 vCPUs (AMD EPYC).", "r²SCAN single point (8 atoms, 968 k-points): 15 s on 4 vCPUs (AMD EPYC).", "Together these used 5.1 vCPU-minutes."]}}